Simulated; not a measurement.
{"formula": "Ta6CoAl2", "space_group": "P-62m", "property": "relaxed structure and formation energy", "method": {"name": "r²SCAN", "program": "our DFT code", "known_error": "On alloys and other crystals with few anions or none in our tests, it missed measured formation enthalpies by 0.05 eV per atom and volumes by 1.5% on average. Its competing phases and elements may have used any of our builds. Put on one zero, their energies agreed within 0.13 meV per atom in nine of ten, but about one magnetic run in fifty ended in another state."}, "notes": ["A learned potential took the relaxation's first steps, and DFT finished it. No distortion of lower symmetry was looked for, except any that an order of spins or orbitals brings, so the crystal may be unstable against one.", "The values with spin–orbit coupling rest on a further run, with no atom moved. All the others leave it out. In our tests on six compounds, our DFT code and VASP differed by 0.01 eV per atom on average in the coupling's effect on the formation energy.", "The hull is built from a list of measured and predicted phases of these elements, in the same method. Most of those were relaxed by a learned potential and then loosely by DFT, which in a few left the potential's cell as it was.", "In our tests the cohesive energies of 22 transition metals missed by 0.4 eV per atom on average, and a compound carries its elements' errors in proportion.", "The states at the Fermi level are averaged over about 0.1 eV.", "A label such as Ta1 counts that element's sites, in the structure's order.", "The formation energy is relative to bcc Ta, ferromagnetic fcc Co (lower in r²SCAN than its usual form) and fcc Al.", "Our list of phases has no other structure of this formula, so none was compared.", "r²SCAN puts the magnetic metals Cr, Fe and Co too low in energy beside many of their compounds, so one that has been made can seem unstable, most of all where that element is among its competing phases. In our tests, the formation energies of CoSb, Co₂P, Zr₂Co, HfCo₂, FeGe, FeSi and Cr₃Si lay about 0.1 to 0.2 eV per atom above measured ones, but those of Pt's alloys with Cr or Fe (CrPt₃, FePt, FePt₃ and Fe₃Pt) lay about as far below."], "structure": {"cell": {"a": 7.222, "c": 3.311}, "sites": [["Ta", "3f", 0.4053, 0, 0], ["Ta", "3g", 0.7481, 0, 0.5], ["Co", "1a", 0, 0, 0], ["Al", "2d", "1/3", "2/3", 0.5]], "relaxed_in": "r²SCAN", "before_relaxation": {"source": "a calculated one from the Alexandria database", "space_group": "P-62m", "cell": {"a": 7.264, "c": 3.326}, "sites": [["Ta", "3f", 0.404, 0, 0], ["Ta", "3g", 0.7476, 0, 0.5], ["Co", "1a", 0, 0, 0], ["Al", "2d", "1/3", "2/3", 0.5]]}}, "values": {"formation_energy_eV_per_atom": -0.205, "energy_above_hull_meV_per_atom": 62, "cohesive_energy_eV_per_atom": 6.83, "band_gap_eV": 0.0, "states_at_fermi_level_per_eV_per_atom": 0.48, "unenhanced_sommerfeld_coefficient_mJ_per_K2_per_mol_of_atoms": 1.12, "density_g_per_cm3": 13.31, "volume_Å3_per_atom": 16.61, "magnetic_order": "none", "formation_energy_with_spin_orbit_eV_per_atom": -0.216, "band_gap_with_spin_orbit_eV": 0.0, "states_at_fermi_level_with_spin_orbit_per_eV_per_atom": 0.49, "dimensions_of_bonding": 3, "is_polar": false, "nearest_neighbours_Å": {"Ta–Co": 2.46, "Ta–Al": 2.75}, "neighbours": {"Ta1": "4 Al at 2.75 Å, 1 Co at 2.93 Å and 8 Ta (2 at 2.98, 4 at 3.05 and 2 at 3.31 Å)", "Ta2": "2 Co at 2.46 Å (85° apart), 2 Al at 2.75 Å and 10 Ta at 2.98 to 3.31 Å", "Co": "9 Ta (6 at 2.46 and 3 at 2.93 Å)", "Al": "9 Ta at 2.75 Å"}, "shortest_distances_of_other_pairs_Å": {"Co–Co": 3.31, "Al–Al": 3.31}, "lowest_mixture_of_other_formulas": [{"formula": "Ta7Al", "space_group": "F4_132", "share_of_atoms": 0.444, "formation_energy_eV_per_atom": -0.124, "structure_is_from": "our own calculations"}, {"formula": "Ta2Al", "space_group": "P4_2/mnm", "share_of_atoms": 0.333, "formation_energy_eV_per_atom": -0.302, "structure_is_from": "the Materials Project"}, {"formula": "Co2TaAl", "space_group": "Fm-3m", "share_of_atoms": 0.222, "formation_energy_eV_per_atom": -0.5, "structure_is_from": "the Materials Project"}], "energy_above_that_mixture_meV_per_atom": 62}, "notes_on_the_results": {"notes": ["No lower state came from starting with parallel or opposed spins."]}, "run_times": {"relaxation_and_ground_state": ["The learned potential PET-OMat, first guess at the structure, which DFT may not use (9 atoms): 9 s on 4 vCPUs (AMD EPYC).", "Our DFT code, r²SCAN single point, 10 runs: from 11 s (9 atoms, 275 k-points, light settings) to 39 s (18 atoms, 150 k-points, spin-polarised, light settings) on 4 vCPUs (AMD EPYC), summing to 2.9 min.", "Our DFT code, r²SCAN single point, 2 runs (18 atoms, spin-polarised, light settings): 22 s (198 k-points) and 27 s (216 k-points) on 16 vCPUs (AMD EPYC).", "Our DFT code, r²SCAN relaxation (9 atoms, 300 k-points, 7 steps): 29 s on 4 vCPUs (AMD EPYC).", "Our DFT code, r²SCAN single point with band energies (9 atoms, 432 k-points, bands at 144 k-points): 11 s on 16 vCPUs (AMD EPYC).", "Our DFT code, r²SCAN single point with density of states (9 atoms, 144 k-points, 1,152-point k-mesh for the density of states): 16 s on 4 vCPUs (AMD EPYC).", "Our DFT code, r²SCAN+SOC single point with density of states (9 atoms, 144 k-points, 1,152-point k-mesh for the density of states): 19 s on 16 vCPUs (AMD EPYC).", "Together these used 36 vCPU-minutes."]}}